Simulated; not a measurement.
{"formula": "Sc4Rh2Ga", "space_group": "R-3m", "property": "plasma frequency and Fermi velocity", "method": {"name": "r²SCAN", "program": "The DFT code and BoltzTraP2 26.3.1", "known_error": "In our tests on 28 metals, its plasma frequencies missed the measured ones by 13% in the median and were mostly too high, most of all in the magnets Fe and FeSn, at 1.7 and 2.6 times the measured."}, "notes": ["BoltzTraP2 interpolated the bands from 168 irreducible k-points. The sums over the Fermi surface are at 300 K, without spin–orbit coupling. The plasma frequency is Drude's, unscreened. All electrons are taken to have one mean free path λ, which isn't calculated. Correlations that make electrons heavier are left out."], "values": {"plasma_frequency_eV": 2.96, "rms_fermi_velocity_1e5_m_per_s": 3.38, "resistivity_times_mean_free_path_1e-16_ohm_m2": 19.8, "lowest_plasma_frequency_eV": 2.79, "highest_plasma_frequency_eV": 3.26, "resistivity_times_mean_free_path_along_best_axis_1e-16_ohm_m2": 15.9, "resistivity_times_mean_free_path_along_worst_axis_1e-16_ohm_m2": 22.5}, "structure": {"cell": {"a": 4.587, "c": 22.036}, "sites": [["Sc", "6c", 0, 0, 0.1299], ["Sc", "6c", 0, 0, 0.3825], ["Rh", "6c", 0, 0, 0.2538], ["Ga", "3a", 0, 0, 0]], "relaxed_in": "r²SCAN", "starting_structure": "a calculated one from the Alexandria database"}, "ground_state": {"method": "r²SCAN", "program": "dft", "energy_above_hull_meV_per_atom": 96, "magnetic_order": "none"}, "notes_on_the_results": {"notes": ["The plasma frequency is 2.79 eV in the ab plane and 3.26 along c, with a root mean square of 2.96. On their own k-mesh, these sums have 0.56 states per eV and atom at the Fermi level.", "The resistivity times λ is 22.5 × 10⁻¹⁶ Ω m² in the ab plane and 15.9 along c, with a harmonic mean of 19.8."]}, "run_times": {"this_property": ["r²SCAN single point with band energies, 2 runs (7 atoms, 392 k-points): 18 s (bands at 58 k-points) and 28 s (bands at 168 k-points) on 4 vCPUs (Intel Xeon).", "r²SCAN single point with band energies (7 atoms, 392 k-points, bands at 320 k-points): 9 s on 16 vCPUs (AMD EPYC).", "BoltzTraP2, band interpolation and Boltzmann transport, 2 runs (7 atoms, 5 bands): 3 s (58 irreducible k-points) and 3 s (168 irreducible k-points) on 4 vCPUs (AMD EPYC).", "Together these used 5.9 vCPU-minutes."]}}